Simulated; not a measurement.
{"formula": "Zr2AlSi2", "space_group": "C2/c", "property": "Bader charges", "method": {"name": "r²SCAN, with Bader's analysis of the density", "program": "our DFT code", "known_error": "In our tests on over 100 crystals, our DFT code's and VASP's mean charges of an element differed by 0.01 e in the median, and by about 0.3 e at most, in perchlorates, where our DFT code's match a calculation with all the electrons."}, "notes": ["A Bader charge is not an oxidation state: in a salt it's usually smaller, and in an alloy it also counts how the atoms share the space.", "Our own script averages the atoms' charges, and gives any maximum of the density on a bond between two like atoms of a non-metal or metalloid to those atoms.", "Electrons between the atoms, as in an electride, count as an atom's unless the density has a maximum there."], "values": {"mean_charges_e": {"Zr": 1.3, "Al": 1.02, "Si": -1.81}, "mean_basin_volumes_Å3": {"Zr": 15.1, "Al": 11.0, "Si": 21.9}}, "structure": {"cell": {"a": 9.279, "b": 5.232, "c": 7.253, "beta": 105.14}, "sites": [["Zr", "8f", 0.149, 0.136, 0.1467], ["Al", "4e", 0, 0.6853, 0.25], ["Si", "8f", 0.1379, 0.3653, 0.4979]], "relaxed_in": "r²SCAN", "starting_structure": "a calculated one from the Alexandria database"}, "ground_state": {"method": "r²SCAN", "program": "our DFT code", "energy_above_hull_meV_per_atom": 22, "magnetic_order": "none"}, "notes_on_the_results": {"notes": ["The remaining notes are on the crystal's structure and ground state.", "Another structure of this formula, one from Alexandria in space group Immm, lies 18 meV per atom below the crystal."]}, "run_times": {"this_property": ["Our DFT code, r²SCAN single point with Bader charges (10 atoms, 576 k-points): 12 s on 16 vCPUs (Intel Xeon)."]}}